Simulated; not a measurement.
{"formula": "C4H12BN", "space_group": "P-1", "property": "spin–orbit splittings at the band edges", "method": {"name": "r²SCAN with spin–orbit coupling", "program": "dft", "known_error": "In our tests on 11 semiconductors with no atom heavier than tellurium, r²SCAN's split-off energies were typically 5% under the measured ones (in Carrier and Wei, arXiv:cond-mat/0403409), while its gaps are usually too narrow, and its spin splittings have had only one test against measurement (Sakano et al., arXiv:1205.3005)."}, "notes": ["The bands, and so the gap, were made self-consistent with spin–orbit coupling, with no atom moved.", "The crystal has an inversion, which with time reversal keeps every level twofold, so no band's spins are split.", "Coordinates of k are in the reciprocal axes of the conventional cell.", "The remaining notes are on the crystal's structure and ground state.", "In a crystal of molecules, the gap in r²SCAN+rVV10 was typically 35 to 45% narrower than by G₀W₀ in our tests."], "structure": {"cell": {"a": 5.178, "b": 5.47, "c": 9.651, "alpha": 80.46, "beta": 85.75, "gamma": 73.31}, "sites": [["C", "2i", 0.0764, 0.2612, 0.3709], ["C", "2i", 0.201, 0.0501, 0.2818], ["C", "2i", 0.2285, 0.6319, 0.6444], ["C", "2i", 0.2987, 0.5249, 0.7981], ["H", "2i", 0.1125, 0.8889, 0.3106], ["H", "2i", 0.1287, 0.183, 0.4803], ["H", "2i", 0.1714, 0.4183, 0.3404], ["H", "2i", 0.1886, 0.6567, 0.0251], ["H", "2i", 0.2273, 0.0025, 0.0722], ["H", "2i", 0.2388, 0.2889, 0.0963], ["H", "2i", 0.2243, 0.3538, 0.8288], ["H", "2i", 0.2645, 0.9242, 0.8716], ["H", "2i", 0.3072, 0.4854, 0.5755], ["H", "2i", 0.3227, 0.7879, 0.6069], ["H", "2i", 0.4189, 0.9763, 0.2941], ["H", "2i", 0.5179, 0.4542, 0.8081], ["B", "2i", 0.172, 0.7383, 0.8993], ["N", "2i", 0.1452, 0.1476, 0.1306]], "relaxed_in": "r²SCAN+rVV10", "starting_structure": "a measured one from the Crystallography Open Database"}, "values": {"r²SCAN_gap_without_the_coupling_eV": 5.92, "r²SCAN_gap_with_the_coupling_eV": 5.92, "valence_top_at": "near k = (0.46, 0.54, 0.5)", "conduction_bottom_at": "Γ", "valence_spin_splitting_meV": 0, "valence_spin_splitting_coefficient_α_eV_Å": 0, "conduction_spin_splitting_meV": 0, "conduction_spin_splitting_coefficient_α_eV_Å": 0}, "ground_state": {"method": "r²SCAN+rVV10", "program": "dft", "energy_above_hull_meV_per_atom": 164, "magnetic_order": "none"}, "notes_on_the_results": {"notes": ["Without the coupling, neither edge is a threefold level that lies clear of the other bands, so no split-off energy is given.", "The remaining notes are on the crystal's structure and ground state.", "Its volume ends 8% smaller than in the measured structure from which it began. The calculation leaves out thermal and zero-point expansion."]}, "run_times": {"this_property": ["r²SCAN single point, 2 runs (36 atoms): 6 s (40 k-points) and 10 s (168 k-points) on 16 vCPUs (AMD EPYC).", "r²SCAN single point with band energies, 3 runs (36 atoms, 40 k-points): from 7 s (bands at 44 k-points) to 9 s (bands at 145 k-points) on 16 vCPUs (AMD EPYC), summing to 23 s.", "r²SCAN+SOC single point with band energies (36 atoms, 40 k-points, with a search for the band edges over many further k-points): 11 s on 16 vCPUs (AMD EPYC).", "Together these used 13 vCPU-minutes."]}}